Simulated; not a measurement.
{"formula": "Ba2Pd(OH)6", "space_group": "P2_1/c", "property": "band gap", "method": {"name": "HSE06, without phonons or spin–orbit coupling, but for the values that name the coupling", "program": "dft", "known_error": "We have no test on such crystals, and in our tests on nine compounds of Pd, Pt or Ir without moments, none an oxide, fluoride or chloride, HSE06 missed the measured gap by 0.3 eV on average, either way."}, "notes": ["If this gap lies between the filled and the empty d levels of Pd, excitations within that shell can absorb light far below it.", "HSE06's band edges were sought on its k-mesh, at points where the ground state's bands lie at or near their edges, and where its own levels pointed to a narrower gap. So a place that symmetry doesn't fix is usually taken from those bands, and is only rough.", "Coordinates of k are in the reciprocal axes of the conventional cell."], "structure": {"cell": {"a": 6.047, "b": 6.647, "c": 9.95, "beta": 123.28}, "sites": [["Ba", "4e", 0.2942, 0.072, 0.752], ["Pd", "2a", 0, 0, 0], ["O", "4e", 0.1369, 0.0359, 0.2362], ["O", "4e", 0.1763, 0.7263, 0.0384], ["O", "4e", 0.5082, 0.7381, 0.931], ["H", "4e", 0.2639, 0.5731, 0.7988], ["H", "4e", 0.2714, 0.7288, 0.9836], ["H", "4e", 0.3655, 0.1495, 0.4842]], "relaxed_in": "r²SCAN", "starting_structure": "a guess, made by putting other elements into another crystal's structure, and relaxing or resizing it with learned potentials"}, "values": {"band_gap_eV": 4.23, "gap_type": "indirect", "valence_top_at": "zone-boundary point k = (0.5, 0, 0)", "conduction_bottom_at": "near k = (0, 0.25, 0)", "least_direct_gap_eV": 4.29, "least_direct_gap_at": "near k = (0, 0.25, 0)", "band_gap_with_spin_orbit_eV": 4.15}, "ground_state": {"method": "r²SCAN", "program": "dft", "energy_above_hull_meV_per_atom": 0, "band_gap_eV": 2.65, "magnetic_order": "none"}, "notes_on_the_results": {"notes": ["The gap with spin–orbit coupling is HSE06's, less the 0.08 eV that the coupling takes from the gap in r²SCAN on this structure."]}, "run_times": {"this_property": ["HSE06 single point with band energies (30 atoms, 36 k-points, bands at 7 k-points): 32 s on 16 vCPUs (AMD EPYC).", "r²SCAN+SOC single point with band energies (30 atoms, 36 k-points, with a search for the band edges over many further k-points): 28 s on 16 vCPUs (AMD EPYC).", "Together these used 16 vCPU-minutes.", "Of these, the runs added for a study of the band edges with spin–orbit coupling (methods run: r²SCAN+SOC) used 7.5 vCPU-minutes.", "A calculation may also rest on runs that weren't added for it."]}}